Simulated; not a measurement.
{"series": "Mo through openings in monolayer 1T-PtSe₂", "what_changes": "the opening", "about": "These values are gathered from the members' own records, and the series may have further members that aren't given here. A pair of members is compared in the methods that have both. The methods disagree on it if two put it in opposite orders, each by more than any stated margin, and it's otherwise too close to tell if one is within that margin. Signs are counted likewise. A percentage is null where the mean size is within the margin. Agreement between methods doesn't show that they're right.", "quantities": [{"quantity": "the barrier for one neutral atom to pass through, from where it lands on the upper face (0 where it falls into the opening; a low one can hide a deep trap, as it leaves out the energy to get away), in eV", "methods_and_checks": ["Plane-wave PAW DFT in our DFT code, on a neutral, free-standing sheet. r²SCAN+rVV10 (in TaS₂ and NbS₂, rev-vdW-DF2) relaxed the minima and paths, which the learned potential PET-MAD-S 1.6 proposed, and the other functionals are single points at its structures. The barriers are unchecked, as we found no measured one for a metal's passage through a known opening. Against related measurements, mostly on supported sheets or bulk crystals, r²SCAN+rVV10 missed two of our marks. Taking a top under the free atom's energy plus 0.3 eV as passable, it gave 4 of 5 reported outcomes (3 of them inferred with DFT's help), but not the only one that was blocked, Au at bilayer silica. For K on graphene it gave a binding 46% (0.46 eV) stronger, and a height just over 7% lower, than those on graphite, against marks of 25% and 7%. It met our marks on 6 bond lengths in graphene's holes (1.2% off on average; 4 are EXAFS fits of N-doped carbon powders) and on adatoms' sites and magnetism (5 of 6 right, but not Co's site). The search can miss a lower path or minimum. A second one, with other random starts and twice the effort, moved 5 of 58 random cases' barriers by over 0.1 eV: one down by 0.4 eV (53%), and four up by 8 to 14%. Another learned potential led DFT to a barrier over 0.1 eV lower in 2 of 27 (by 4 to 5%), and to such a deeper minimum in 1 of 28 (by 7% of its binding). Cells about twice as large moved 10 barriers by 0.05 eV on average (1.5% of their mean, but 45% of the smallest), and their binding energies by up to 7%, though the cases that depend most on the k-mesh weren't among them. In 4 cases VASP, on the same structures, differed by up to 0.02 eV in the barrier (at most 8%) and up to 0.13 eV in the binding energy (29% of that one)."], "members": [{"member": "no defect", "note": "From above the atom can stop at a height of 2.9 Å, but a way that never rises more than 0.1 eV above that leads on to a minimum that is 2.23 eV lower, in r²SCAN+rVV10 on the coarser k-mesh, if the spin changes freely. So that minimum is taken as the landing. In its deepest minimum the guest has taken the site of one Pt, which it has pushed 1.9 Å away. That minimum still counts, as that atom keeps at least half of its bonds. The finer k-mesh moved r²SCAN+rVV10's binding energy from 4.03 to 3.77 eV, so it probably depends on the cell's size too.", "r²SCAN+rVV10": 1.13, "HSE06+rVV10": 0.99, "rev-vdW-DF2": 0.95, "RPBE": 1.07}, {"member": "one Pt vacancy", "note": "A trap lies on the path, out of which the atom has to climb about 2.5 eV in r²SCAN+rVV10, more than the barrier from above. On the way from below the atom meets a trap, out of which it has to climb about 5.7 eV in r²SCAN+rVV10, more than the barrier from that side. The finer k-mesh moved r²SCAN+rVV10's binding energy from 8.49 to 8.87 eV, so it probably depends on the cell's size too.", "r²SCAN+rVV10": 0.29, "HSE06+rVV10": 0.44, "rev-vdW-DF2": 0.15, "RPBE": 0.19}, {"member": "one Se vacancy in the upper face", "note": "On the way from below the atom meets a trap, out of which it has to climb about 0.8 eV in r²SCAN+rVV10, more than the barrier from that side. A negative barrier means that those single points put the top's structure under the landing's, so that they show no barrier at that structure. In r²SCAN+rVV10 the cell's moment is 2 μB at the upper landing and 6 at the top, so the barrier assumes that the spin changes freely on the way.", "r²SCAN+rVV10": 2.75, "HSE06+rVV10": 2.8, "rev-vdW-DF2": 2.5, "RPBE": 2.24}, {"member": "two Se vacancies, one in each face and as close as they can be", "note": "A trap lies on the path, out of which the atom has to climb about 2.1 eV in r²SCAN+rVV10, more than the barrier from above. The finer k-mesh moved r²SCAN+rVV10's barrier from 0.80 to 0.54 eV, so it probably depends on the cell's size too.", "r²SCAN+rVV10": 0.54, "HSE06+rVV10": 0.6, "rev-vdW-DF2": 0.4, "RPBE": 0.32}], "agreement": {"margin": 0.1, "all methods": {"on_each_member's_sign": {"agree": 4, "disagree": 0}, "on_each_pair's_order": {"agree": 6, "disagree": 0}}, "HSE06+rVV10 against r²SCAN+rVV10": {"on_each_member's_sign": {"agree": 4, "disagree": 0}, "on_each_pair's_order": {"agree": 6, "disagree": 0}, "mean_difference": 0.03, "mean_absolute_difference_as_percent_of_the_mean_size": 8.5, "mean_absolute_difference_in_changes_between_members_as_percent_of_their_mean_size": 11.0}, "rev-vdW-DF2 against r²SCAN+rVV10": {"on_each_member's_sign": {"agree": 4, "disagree": 0}, "on_each_pair's_order": {"agree": 6, "disagree": 0}, "mean_difference": -0.177, "mean_absolute_difference_as_percent_of_the_mean_size": 15.1, "mean_absolute_difference_in_changes_between_members_as_percent_of_their_mean_size": 4.6}, "RPBE against r²SCAN+rVV10": {"on_each_member's_sign": {"agree": 4, "disagree": 0}, "on_each_pair's_order": {"agree": 6, "disagree": 0}, "mean_difference": -0.222, "mean_absolute_difference_as_percent_of_the_mean_size": 18.9, "mean_absolute_difference_in_changes_between_members_as_percent_of_their_mean_size": 18.4}}}, {"quantity": "the atom's binding energy in the deepest minimum that was found at the opening with the sheet's atoms in their places, from the free atom (positive where it binds), in eV", "methods_and_checks": ["Plane-wave PAW DFT in our DFT code, on a neutral, free-standing sheet. r²SCAN+rVV10 (in TaS₂ and NbS₂, rev-vdW-DF2) relaxed the minima and paths, which the learned potential PET-MAD-S 1.6 proposed, and the other functionals are single points at its structures. The barriers are unchecked, as we found no measured one for a metal's passage through a known opening. Against related measurements, mostly on supported sheets or bulk crystals, r²SCAN+rVV10 missed two of our marks. Taking a top under the free atom's energy plus 0.3 eV as passable, it gave 4 of 5 reported outcomes (3 of them inferred with DFT's help), but not the only one that was blocked, Au at bilayer silica. For K on graphene it gave a binding 46% (0.46 eV) stronger, and a height just over 7% lower, than those on graphite, against marks of 25% and 7%. It met our marks on 6 bond lengths in graphene's holes (1.2% off on average; 4 are EXAFS fits of N-doped carbon powders) and on adatoms' sites and magnetism (5 of 6 right, but not Co's site). The search can miss a lower path or minimum. A second one, with other random starts and twice the effort, moved 5 of 58 random cases' barriers by over 0.1 eV: one down by 0.4 eV (53%), and four up by 8 to 14%. Another learned potential led DFT to a barrier over 0.1 eV lower in 2 of 27 (by 4 to 5%), and to such a deeper minimum in 1 of 28 (by 7% of its binding). Cells about twice as large moved 10 barriers by 0.05 eV on average (1.5% of their mean, but 45% of the smallest), and their binding energies by up to 7%, though the cases that depend most on the k-mesh weren't among them. In 4 cases VASP, on the same structures, differed by up to 0.02 eV in the barrier (at most 8%) and up to 0.13 eV in the binding energy (29% of that one)."], "members": [{"member": "no defect", "note": "In its deepest minimum the guest has taken the site of one Pt, which it has pushed 1.9 Å away. That minimum still counts, as that atom keeps at least half of its bonds. The finer k-mesh moved r²SCAN+rVV10's binding energy from 4.03 to 3.77 eV, so it probably depends on the cell's size too.", "r²SCAN+rVV10": 3.77, "HSE06+rVV10": 3.54, "rev-vdW-DF2": 4.54, "RPBE": 3.6}, {"member": "one Pt vacancy", "note": "The finer k-mesh moved r²SCAN+rVV10's binding energy from 8.49 to 8.87 eV, so it probably depends on the cell's size too.", "r²SCAN+rVV10": 8.87, "HSE06+rVV10": 9.06, "rev-vdW-DF2": 8.79, "RPBE": 7.78}, {"member": "one Se vacancy in the upper face", "note": "In r²SCAN+rVV10 a minimum with an atom of the sheet out of its place lies 1.17 eV deeper.", "r²SCAN+rVV10": 4.21, "HSE06+rVV10": 4.24, "rev-vdW-DF2": 4.46, "RPBE": 3.31}, {"member": "two Se vacancies, one in each face and as close as they can be", "note": "In r²SCAN+rVV10 a minimum with an atom of the sheet out of its place lies 1.31 eV deeper. The finer k-mesh moved r²SCAN+rVV10's barrier from 0.80 to 0.54 eV, so it probably depends on the cell's size too.", "r²SCAN+rVV10": 4.52, "HSE06+rVV10": 4.5, "rev-vdW-DF2": 4.73, "RPBE": 3.59}], "agreement": {"margin": 0.1, "all methods": {"on_each_member's_sign": {"agree": 4, "disagree": 0}, "on_each_pair's_order": {"agree": 4, "disagree": 1, "too_close_to_tell": 1}}, "HSE06+rVV10 against r²SCAN+rVV10": {"on_each_member's_sign": {"agree": 4, "disagree": 0}, "on_each_pair's_order": {"agree": 6, "disagree": 0}, "mean_difference": -0.0075, "mean_absolute_difference_as_percent_of_the_mean_size": 2.2, "mean_absolute_difference_in_changes_between_members_as_percent_of_their_mean_size": 8.4}, "rev-vdW-DF2 against r²SCAN+rVV10": {"on_each_member's_sign": {"agree": 4, "disagree": 0}, "on_each_pair's_order": {"agree": 5, "disagree": 0, "too_close_to_tell": 1}, "mean_difference": 0.288, "mean_absolute_difference_as_percent_of_the_mean_size": 6.1, "mean_absolute_difference_in_changes_between_members_as_percent_of_their_mean_size": 16.6}, "RPBE against r²SCAN+rVV10": {"on_each_member's_sign": {"agree": 4, "disagree": 0}, "on_each_pair's_order": {"agree": 4, "disagree": 1, "too_close_to_tell": 1}, "mean_difference": -0.772, "mean_absolute_difference_as_percent_of_the_mean_size": 14.5, "mean_absolute_difference_in_changes_between_members_as_percent_of_their_mean_size": 17.9}}}]}